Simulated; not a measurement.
{"formula": "Hg3Se2Cl2", "space_group": "I2_13", "property": "point defect", "of": {"defect": "interstitial Se"}, "method": {"name": "r²SCAN+rVV10 supercell at one k-point, searched from several starting structures in PBEsol, corrected for its size, and set against HSE06's band edges", "program": "VASP 6.6.1, with our DFT code for the band edges and the permittivity, and pydefect 0.10.1 for the correction"}, "notes": ["Charges from +4 to −2 were calculated, in a supercell of 56 atoms whose images lie 12.8 Å apart. There, at one mean-value k-point, away from Γ, VASP relaxed 32 defect structures with PBEsol, and then, with r²SCAN+rVV10, the best at each charge that the defect held. A relaxation stops, often at its first step in the second functional, once it is predicted to gain under 4 meV more in the first or 8 meV in the second, and that gain is counted. One that runs out of steps may have up to 50 meV left. The size correction (after Kumagai and Oba) uses a static permittivity of 14.2.", "Each charge's spin was chosen at a k-point that splits degenerate levels, and in PBEsol unless another came close there, so a higher one may be the true one. Only its likeliest places were calculated, so a lower one may have been missed. Only the nearest neighbours are listed, so longer bonds may be left out.", "The remaining notes are on the crystal's structure and ground state.", "The gap in r²SCAN+rVV10 is typically 20 to 30% too narrow, by our tests."], "caution": "Some of these results are doubtful; see the notes after them.", "structure": {"cell": {"a": 9.058}, "sites": [["Hg", "12b", 0.3084, 0, 0.25], ["Se", "8a", 0.2768, 0.2768, 0.2768], ["Cl", "8a", 0.0189, 0.0189, 0.0189]], "relaxed_in": "r²SCAN+rVV10", "starting_structure": "a measured one from the Crystallography Open Database"}, "values": {"stable_charges": null, "transition_levels": null, "formation_energy_with_fermi_level_at_valence_band_top_eV": null, "formation_energy_with_fermi_level_in_mid_gap_eV": null}, "ground_state": {"method": "r²SCAN+rVV10", "program": "our DFT code", "energy_above_hull_meV_per_atom": 0, "magnetic_order": "none"}, "notes_on_the_results": {"notes": ["The band edges are HSE06's, by our DFT code, 2.9 eV apart. Aligned by the mean electrostatic potential, HSE06's valence-band top lies 0.39 eV below r²SCAN+rVV10's, and its conduction-band bottom 0.28 eV above r²SCAN+rVV10's, whose gap is 2.21 eV with the supercell's settings. These values leave out spin–orbit coupling, which narrows the ground state's gap by 0.02 eV. Unless it is said below, a deep level stays put while those edges move, so its depth changes by that edge's shift.", "The defect's levels aren't settled, since at a charge of −2 the whole cell rearranged. Started from the same rearrangement, the perfect supercell gains nothing that matters in PBEsol, so the rearrangement is the defect's own, and reaches too far for this cell.", "The study goes on without counting those runs of the defect, so none of the numbers below is settled. That leaves no calculated state at a charge of −2, though one there may be stable. It may lie far lower, so any formation energy below may be far too high, and any charge beyond those that were calculated is a guess. As the Fermi level rises through the gap, the defect's charge goes from +4 to +2, then +1, then 0. (+4/+2) lies 0.43 eV above the valence-band top and 2.46 eV below the conduction-band bottom. It takes more than one electron at once (negative U), and there the charge +3 lies 0.34 eV higher. (+2/+1) lies 0.66 eV above the valence-band top and 2.22 eV below the conduction-band bottom. (+1/0) lies 0.95 eV above the valence-band top and 1.94 eV below the conduction-band bottom.", "At a charge of 0, it has 1 Se at 2.33 Å and 1 Hg at 2.48 Å, and one Se atom has moved 1.0 Å away from it. At a charge of +1, with one unpaired electron and 50% of the atoms' spin on one Se, it has 1 Se at 2.35 Å, 1 Hg at 2.56 Å and 1 Cl at 2.81 Å, and one Se atom has moved 0.8 Å away from it. At a charge of +2, it has 2 Cl at 2.39 to 2.49 Å, 1 Se at 2.41 Å and 1 Hg at 2.66 Å, and one Hg atom has moved 1.5 Å away from it. At a charge of +4, it has 2 Cl at 2.39 Å and 2 Se at 2.42 Å, and one Hg atom has moved 1.9 Å away from it.", "Formation energy, not settled: 0.79 eV with the Fermi level in mid-gap (−1.67 eV at the valence-band top and 0.79 eV at the conduction-band bottom), under the conditions of growth that favour the defect most, with a chemical potential, counted from the element at 0 K, of 0.00 eV for Se, in equilibrium with elemental Se. Under the conditions that favour it least, it costs 0.58 eV more. Where the energy is below zero, the defect would form until it had moved the Fermi level.", "At a charge of +1 the defect can capture an electron from the conduction-band bottom, which frees 1.94 eV. Its luminescence isn't settled, since its levels aren't, so these numbers are only for information. The atoms then move, by 12.1 amu^½ Å in mass-weighted distance, and give 0.49 eV to phonons, so the emission peaks at 1.45 eV. Of that relaxation, 0.17 eV is the correction for the cell's size, mostly for the ions' polarisation beyond it. The motion and its forces are only those within the cell. By the forces that set off that motion, the phonons' mean energy is 16 meV, and so the Huang–Rhys factor is 31. That makes the band 0.21 eV wide at half its height in the cold, and 0.38 eV at 300 K. The two states' parabolas cross 1.1 eV up, which is the classical barrier to capture without light. Any error in HSE06's gap passes into these energies.", "At a charge of +4 and −2 at least one starting structure didn't settle, or rearranged the whole cell, and is left out. The search stops at a charge of +4, though the defect has more electrons to lose. So a level may be missing, and the formation energy too high where the Fermi level is low.", "These further numbers aren't settled. A state at a charge of −2 isn't counted, since the whole cell rearranged. If it is counted, then by r²SCAN+rVV10's own states, at +4, +3, +2, +1, 0 and −2, the uncounted state at a charge of −2 misses being stable by 0.35 eV."], "on_the_method": {"known_error": "This sort of defect wasn't checked systematically, but donors' levels deeper than 0.1 eV were 0.4 eV from measured ones on average, and anion vacancies' 0.6 eV; formation energies were 0.5 eV off for Schottky and Frenkel pairs, nearly all in halides, and a like calculation of neutral oxygen vacancies was 0.8 eV off."}}, "run_times": {"this_property": ["Our DFT code, r²SCAN single point, 2 runs (14 atoms): 10 s (3×3×3 k-mesh) and 23 s (5×5×5 k-mesh) on 4 vCPUs (Intel Xeon).", "Our DFT code, r²SCAN single point with band energies, 2 runs (14 atoms, 3×3×3 k-mesh): 20 s (bands at 9 k-points) and 23 s (bands at 22 k-points) on 4 vCPUs (Intel Xeon).", "Our DFT code, HSE06 single point with band energies (14 atoms, 3×3×3 k-mesh, bands at 1 k-point): 30 s on 16 vCPUs (AMD EPYC).", "Our DFT code, r²SCAN single point with band energies (14 atoms, 4×4×4 k-mesh, bands at 4 k-points): 19 s on 4 vCPUs (Intel Xeon).", "Our DFT code, r²SCAN DFPT Γ-point phonons, permittivity and Born charges with their ground state (14 atoms, 4×4×4 k-mesh, further k-points of its own for the field's response): 45 s on 16 vCPUs (AMD EPYC).", "pydefect, finite-size charge corrections, 30 runs: 2 to 3 s each on 4 vCPUs, summing to 68 s.", "Its runs, timed or not, include those on the perfect crystal, and any on an element, but not those behind its hull of competing phases."]}}